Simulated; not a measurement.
{"formula": "BaGdCuSe3", "space_group": "Cmcm", "property": "magnetic ground state among collinear orders", "method": {"name": "r²SCAN+rVV10", "program": "dft", "known_error": "On compounds whose moments are Gd's in our tests, it told rightly whether a magnet has a net moment or is an antiferromagnet in 74 of 88, and gave a net moment to 14 of the 68 antiferromagnets. Its competing phases and elements may have used one too. Put on one zero, their energies agreed within 0.13 meV per atom in nine of ten, but about one magnetic run in fifty ended in another state."}, "notes": ["The moments are spins alone, and a site's is that within a sphere whose radius is about 0.4 of its atom's shortest bond.", "The gap in r²SCAN+rVV10 is typically 20 to 30% too narrow, by our tests."], "caution": "Some of these results are doubtful; see the notes after them.", "structure": {"cell": {"a": 4.17, "b": 13.912, "c": 10.673}, "sites": [["Ba", "4c", 0, 0.2541, 0.25], ["Gd", "4a", 0, 0, 0], ["Cu", "4c", 0, 0.5328, 0.25], ["Se", "4c", 0, 0.9319, 0.25], ["Se", "8f", 0, 0.3641, 0.5638]], "relaxed_in": "r²SCAN+rVV10", "starting_structure": "a measured one from the Crystallography Open Database"}, "values": {"magnetic_order": "antiferromagnetic", "kind_of_order_is_decided_in_this_method": true, "net_moment_μB_per_formula_unit": 0.0, "site_moments_μB": {"Gd": [6.97, -6.97]}, "list_of_orders": [{"order": "the ground state's order (spins opposed in all of the Gd–Gd pairs at 4.17 Å, all at 5.34 Å and half at 7.26 Å)", "energy_meV_per_magnetic_atom": -1.1}, {"order": "spins opposed in all of the Gd–Gd pairs at 4.17 Å, half at 5.34 Å and half at 7.26 Å", "energy_meV_per_magnetic_atom": -0.9}, {"order": "spins opposed in none of the Gd–Gd pairs at 4.17 Å, all at 5.34 Å and none at 7.26 Å", "energy_meV_per_magnetic_atom": -0.8}, {"order": "spins opposed in none of the Gd–Gd pairs at 4.17 Å, all at 5.34 Å and all at 7.26 Å", "energy_meV_per_magnetic_atom": -0.7}, {"order": "parallel spins", "energy_meV_per_magnetic_atom": 0}]}, "ground_state": {"method": "r²SCAN+rVV10", "program": "dft", "energy_above_hull_meV_per_atom": 0}, "notes_on_the_results": {"notes": ["By their coarse meshes of k-points, the list's energies can be several meV off.", "Spins are opposed in all of the Gd–Gd pairs at 4.17 Å and in all at 5.34 Å. The spins form alternating (112) layers, 3.2 Å apart. The pairs that Se bridges at over 140° are Gd–Se–Gd at 5.34 Å (141°), all opposed.", "This is the lowest state found from nine collinear starts. The list's distances and energies, per Gd, are from rougher runs with fewer k-points, on the structure relaxed from parallel spins. With the full k-points, and relaxed only where that promised a gain, this state lies 1.0 meV per Gd below parallel spins. Relaxing this order promised next to no gain, so its structure is the one to which the parallel start relaxed. The list leaves out further states, from −0.7 up."]}}